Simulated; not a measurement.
{"material": "amorphous Sc₀.₈Si₀.₂O₁.₆ on monolayer WS₂", "family": "amorphous insulators on monolayer channels", "design": {"channel": "WS2", "host": "Sc", "guest": "Si", "share": 0.2, "nitrogen": 0}, "what": "one periodic stack of amorphous Sc₀.₈Si₀.₂O₁.₆ and monolayer WS₂, with two interfaces", "formula": "Sc36W12H8O76S24Si9", "method": "A stack is periodic, with one perfect trigonal prismatic sheet of 12 formula units between the two faces of a film of the insulator. The film was melted and quenched alone by the learned potential PET-MAD, with every mass set to 25 u, and four hydrogens on each face, which extra anions balance (two H₂O in an oxide). Restraints kept it within 21 Å, the anions apart, and each hydrogen on an anion near its face. That potential, with D3's dispersion, laid the sheet on the film and set the stack's height. Then r²SCAN+rVV10 relaxed its atoms for up to about eight steps at Γ, and r²SCAN at one other k-point lined up the sheet and the film's middle by the potentials at their atoms. The insulator's edges are medians over 6 cells of the glass alone, which PET-MAD quenched and r²SCAN relaxed. They are from PBE0 with 1/ε∞ of exact exchange, in one snapshot of PET-MAD's zero-point and 300 K vibrations. The sheet is cut from the 2H crystal, as r²SCAN+rVV10 relaxes that. Its edges are the free sheet's in HSE06, each moved as spin–orbit coupling moves r²SCAN's. The code is our DFT code, but for the crystal, the spin–orbit shifts and the glass's ε∞, which are VASP's.", "check_against_measurements": {"summary": "This method failed its check, against 20 barriers for holes by photoemission on MoS₂ and WS₂ of one or more layers. A change of insulator was 1.31 eV off (root mean square), where 0.5 was allowed and predicting no change gives 1.28. The values were 1.0 eV off, and the worst, one each of TiO₂ and ZnO, 2.5 eV. Three changes of channel on silica were 0.95 eV off, against 0.57. Six conduction edges by internal photoemission were from 0.4 eV too low to 1.4 eV too high. These figures are from before hydrogen was tethered to the anions in the melt. The channel's gap, which the barrier for electrons subtracts, is unchecked, as are the density, the permittivity and the bonds.", "properties": {}}, "caveats": ["The barriers rest on the dipoles of the film's faces, which the potential and the assumed amount of hydrogen set, and the standard errors leave that out. The potential feels no long-range field, and nothing keeps a film unpolarised. So a stack's barriers are for the film's middle, between faces whose own can differ by 2 eV. An insulator that is grown on a sheet may meet it quite differently, and its screening of the sheet's gap isn't included.", "A stack has a gap if r²SCAN gives it over 0.3 eV at its one k-point. The others are averaged in, and the mean is unsound if they are the majority.", "By our own rule, a cell is partly crystallised if its cations' strongest Bragg peak is over half a perfect crystal's. Glassy ones have 0.15 to 0.4 of it, and some lie between.", "The hybrid's gaps of these glasses can miss those of real films by about 2 eV either way. Silica's is 9.9 eV against a measured 8.9 (Afanas'ev and Stesmans, 2000).", "The quick quench leaves defects in some films, such as molecules of water, or silicon with under four anions."], "this_stack": {"electron_barrier_ev": 2.489, "hole_barrier_ev": 1.905, "r2scan_gap_at_one_k_point_ev": 2.303}, "mean_of_all_stacks": {"electron_barrier_ev": 2.26, "hole_barrier_ev": 2.135, "percent_with_a_gap": 100.0}, "partly_crystallised": false, "strongest_bragg_peak_of_the_cations": 0.272, "closest_pair_across_without_hydrogen": {"atoms": "S–O", "angstrom": 2.89}, "hydrogens_on_no_anion": 0, "oxygens_with_two_or_more_hydrogens": 1, "silicons_with_under_four_anions": 0, "quench_ps": 14.4, "structure_from_learned_potential": {"lattice_angstrom": [[10.97, 0.0, 0.0], [-5.485, 9.5, 0.0], [0.0, 0.0, 20.988]], "sites_fractional": [["W", 0.1746, 0.6777, 0.0763], ["S", 0.8409, 0.3445, 0.0016], ["S", 0.8443, 0.3445, 0.1495], ["W", 0.3418, 0.0115, 0.0776], ["S", 0.0084, 0.6796, 0.0019], ["S", 0.0067, 0.6763, 0.1501], ["W", 0.175, 0.1782, 0.0758], ["S", 0.8418, 0.8441, 0.0018], ["S", 0.8418, 0.8449, 0.1511], ["W", 0.3406, 0.51, 0.0763], ["S", 0.0072, 0.1765, 0.001], ["S", 0.0076, 0.1768, 0.1499], ["W", 0.5076, 0.8449, 0.0774], ["S", 0.1754, 0.5123, 0.0015], ["S", 0.1742, 0.5109, 0.1506], ["W", 0.5074, 0.3437, 0.0774], ["S", 0.176, 0.0109, 0.002], ["S", 0.1739, 0.0122, 0.1505], ["W", 0.6765, 0.6781, 0.0764], ["S", 0.3429, 0.3453, 0.0017], ["S", 0.3397, 0.3441, 0.1512], ["W", 0.8406, 0.0103, 0.0763], ["S", 0.5093, 0.6795, 0.0037], ["S", 0.5085, 0.6764, 0.1501], ["W", 0.6737, 0.1767, 0.0772], ["S", 0.3423, 0.8457, 0.0028], ["S", 0.3396, 0.8425, 0.1514], ["W", 0.8413, 0.5111, 0.0759], ["S", 0.5077, 0.1781, 0.0036], ["S", 0.5086, 0.1779, 0.1525], ["W", 0.008, 0.8449, 0.0767], ["S", 0.6741, 0.5099, 0.0023], ["S", 0.675, 0.5117, 0.1503], ["W", 0.0093, 0.344, 0.0754], ["S", 0.6731, 0.0109, 0.0027], ["S", 0.6745, 0.0101, 0.1513], ["Sc", 0.4614, 0.4586, 0.8367], ["Sc", 0.9403, 0.3598, 0.6583], ["O", 0.2856, 0.1286, 0.7375], ["O", 0.9077, 0.1645, 0.6174], ["Sc", 0.0102, 0.118, 0.4565], ["O", 0.6261, 0.623, 0.8793], ["Sc", 0.1614, 0.9679, 0.3527], ["O", 0.8517, 0.4235, 0.3868], ["O", 0.6468, 0.6573, 0.3419], ["O", 0.7709, 0.4269, 0.2752], ["O", 0.589, 0.9795, 0.6457], ["O", 0.3935, 0.1194, 0.6204], ["O", 0.8081, 0.1505, 0.2752], ["O", 0.7433, 0.7674, 0.4599], ["O", 0.4911, 0.0633, 0.8765], ["Si", 0.077, 0.2812, 0.7851], ["O", 0.4092, 0.3055, 0.5078], ["Si", 0.7801, 0.0576, 0.8268], ["O", 0.4312, 0.6786, 0.2914], ["Sc", 0.7306, 0.5047, 0.3583], ["O", 0.7615, 0.5577, 0.7201], ["O", 0.2235, 0.8092, 0.3859], ["Sc", 0.213, 0.606, 0.8408], ["O", 0.3828, 0.4956, 0.3853], ["O", 0.7857, 0.1804, 0.8693], ["O", 0.9444, 0.5411, 0.6271], ["O", 0.3352, 0.3752, 0.6152], ["Sc", 0.6337, 0.6459, 0.7045], ["Sc", 0.8696, 0.9401, 0.61], ["O", 0.1436, 0.5108, 0.4516], ["Sc", 0.2688, 0.9449, 0.679], ["O", 0.5806, 0.2874, 0.7336], ["O", 0.6487, 0.2317, 0.5143], ["O", 0.0547, 0.0615, 0.6694], ["O", 0.7426, 0.9183, 0.8692], ["O", 0.6939, 0.8873, 0.5617], ["O", 0.3191, 0.6955, 0.532], ["O", 0.4544, 0.9583, 0.294], ["Sc", 0.7649, 0.417, 0.5617], ["O", 0.545, 0.5865, 0.5366], ["Sc", 0.0351, 0.6144, 0.4086], ["O", 0.1136, 0.5593, 0.3269], ["O", 0.738, 0.2644, 0.6327], ["Sc", 0.6466, 0.9949, 0.319], ["O", 0.0882, 0.3298, 0.2802], ["Sc", 0.0681, 0.8702, 0.5179], ["O", 0.9943, 0.9604, 0.3056], ["O", 0.942, 0.1175, 0.7922], ["Sc", 0.3677, 0.2996, 0.4114], ["O", 0.9586, 0.2593, 0.3865], ["O", 0.4921, 0.6818, 0.6597], ["O", 0.1406, 0.0104, 0.8368], ["O", 0.7908, 0.9719, 0.3742], ["O", 0.5365, 0.3457, 0.3607], ["O", 0.3084, 0.1232, 0.2926], ["O", 0.4092, 0.2542, 0.8528], ["Sc", 0.4344, 0.1241, 0.5224], ["O", 0.6335, 0.1156, 0.3842], ["Si", 0.7286, 0.4169, 0.7584], ["Sc", 0.794, 0.2505, 0.4403], ["O", 0.8303, 0.82, 0.6895], ["Si", 0.7153, 0.6538, 0.5146], ["O", 0.3494, 0.5444, 0.8782], ["Sc", 0.6719, 0.9084, 0.4628], ["O", 0.1331, 0.4662, 0.5949], ["Si", 0.0863, 0.4205, 0.5174], ["Sc", 0.1544, 0.6801, 0.5844], ["Sc", 0.7171, 0.1057, 0.5714], ["O", 0.6125, 0.7422, 0.7781], ["O", 0.9174, 0.6863, 0.364], ["O", 0.7223, 0.4297, 0.8342], ["Sc", 0.9754, 0.1328, 0.3109], ["Sc", 0.8527, 0.8255, 0.3708], ["Sc", 0.2763, 0.7673, 0.3013], ["O", 0.0321, 0.0371, 0.5456], ["O", 0.0304, 0.9411, 0.4313], ["O", 0.8735, 0.7978, 0.8222], ["Sc", 0.4833, 0.1445, 0.3404], ["O", 0.4241, 0.9764, 0.7387], ["Sc", 0.9961, 0.9589, 0.75], ["Sc", 0.0653, 0.791, 0.8356], ["O", 0.103, 0.3382, 0.711], ["Si", 0.467, 0.4246, 0.5631], ["O", 0.4487, 0.4601, 0.7359], ["Sc", 0.9317, 0.7047, 0.6645], ["O", 0.1227, 0.2945, 0.5111], ["O", 0.0737, 0.8194, 0.7384], ["O", 0.6748, 0.016, 0.7671], ["O", 0.1534, 0.8392, 0.2689], ["O", 0.8451, 0.3633, 0.7489], ["O", 0.8225, 0.1019, 0.487], ["Si", 0.2687, 0.1585, 0.8123], ["Si", 0.499, 0.6493, 0.3593], ["Sc", 0.3437, 0.8246, 0.4637], ["O", 0.7283, 0.5229, 0.4876], ["O", 0.5278, 0.9561, 0.5088], ["Sc", 0.1101, 0.2143, 0.6052], ["Si", 0.7162, 0.7666, 0.8403], ["Sc", 0.4837, 0.807, 0.5878], ["O", 0.1644, 0.2146, 0.3854], ["O", 0.0621, 0.3893, 0.8308], ["Sc", 0.431, 0.2811, 0.6791], ["O", 0.3126, 0.7836, 0.6495], ["O", 0.1025, 0.8309, 0.6134], ["Sc", 0.6168, 0.1267, 0.7093], ["Sc", 0.8777, 0.3911, 0.8542], ["Sc", 0.9188, 0.3637, 0.3004], ["O", 0.5856, 0.4186, 0.6081], ["O", 0.214, 0.276, 0.8095], ["O", 0.0536, 0.6833, 0.4996], ["O", 0.2996, 0.631, 0.7557], ["O", 0.0222, 0.5964, 0.8567], ["O", 0.3552, 0.1052, 0.414], ["O", 0.2635, 0.8128, 0.8526], ["Sc", 0.1671, 0.4139, 0.3674], ["Sc", 0.3081, 0.5122, 0.6865], ["O", 0.8319, 0.7305, 0.5721], ["O", 0.2736, 0.9347, 0.5141], ["Sc", 0.4708, 0.8258, 0.7287], ["O", 0.9192, 0.374, 0.5212], ["O", 0.5007, 0.7785, 0.4002], ["H", 0.7343, 0.435, 0.2348], ["H", 0.0542, 0.7778, 0.2624], ["H", 0.2815, 0.0926, 0.2493], ["H", 0.4444, 0.6411, 0.2516], ["H", 0.3516, 0.9043, 0.8559], ["H", 0.4778, 0.1436, 0.8673], ["H", 0.5926, 0.1018, 0.8769], ["H", 0.4221, 0.6116, 0.9064]]}, "structure_after_r2scan": {"lattice_angstrom": [[10.97, 0.0, 0.0], [-5.485, 9.5, 0.0], [0.0, 0.0, 20.988]], "sites_fractional": [["W", 0.1831, 0.6932, 0.0739], ["S", 0.8503, 0.3597, 0.9983], ["S", 0.8537, 0.3588, 0.1469], ["W", 0.3509, 0.0266, 0.0752], ["S", 0.017, 0.695, 0.999], ["S", 0.0149, 0.6912, 0.1481], ["W", 0.1839, 0.1931, 0.0735], ["S", 0.8508, 0.8588, 0.9989], ["S", 0.8501, 0.8602, 0.149], ["W", 0.35, 0.5261, 0.0739], ["S", 0.0171, 0.1913, 0.9977], ["S", 0.0164, 0.1915, 0.1476], ["W", 0.5162, 0.8599, 0.0746], ["S", 0.1844, 0.5279, 0.9987], ["S", 0.1829, 0.5259, 0.1484], ["W", 0.517, 0.3599, 0.0753], ["S", 0.1853, 0.0261, 0.9995], ["S", 0.1826, 0.0269, 0.1486], ["W", 0.685, 0.6931, 0.0738], ["S", 0.3519, 0.3603, 0.9994], ["S", 0.3488, 0.3595, 0.1495], ["W", 0.8495, 0.0255, 0.0732], ["S", 0.5182, 0.6948, 0.0005], ["S", 0.5179, 0.6927, 0.1484], ["W", 0.6832, 0.1919, 0.074], ["S", 0.3506, 0.8609, 1.0], ["S", 0.3488, 0.8574, 0.1495], ["W", 0.8503, 0.5262, 0.0734], ["S", 0.5164, 0.1945, 0.0009], ["S", 0.5185, 0.1934, 0.1503], ["W", 0.0168, 0.86, 0.0744], ["S", 0.683, 0.5249, 0.9996], ["S", 0.6845, 0.5275, 0.1489], ["W", 0.0185, 0.3588, 0.0726], ["S", 0.6814, 0.0251, 0.9993], ["S", 0.683, 0.025, 0.1487], ["Sc", 0.4599, 0.4541, 0.8364], ["Sc", 0.937, 0.3559, 0.659], ["O", 0.2804, 0.1229, 0.7387], ["O", 0.9045, 0.1608, 0.618], ["Sc", 0.0055, 0.1127, 0.4562], ["O", 0.6224, 0.6208, 0.8794], ["Sc", 0.1603, 0.9616, 0.3545], ["O", 0.8477, 0.421, 0.3874], ["O", 0.6443, 0.6538, 0.3411], ["O", 0.7763, 0.4259, 0.2737], ["O", 0.5853, 0.976, 0.646], ["O", 0.3931, 0.1153, 0.6221], ["O", 0.8118, 0.1477, 0.276], ["O", 0.7396, 0.764, 0.4603], ["O", 0.4908, 0.0593, 0.8792], ["Si", 0.0741, 0.2777, 0.7861], ["O", 0.4076, 0.3004, 0.5093], ["Si", 0.7771, 0.0542, 0.8267], ["O", 0.4141, 0.656, 0.2933], ["Sc", 0.7287, 0.5005, 0.355], ["O", 0.7576, 0.5537, 0.7203], ["O", 0.22, 0.8054, 0.3869], ["Sc", 0.2092, 0.6016, 0.841], ["O", 0.3851, 0.4924, 0.3909], ["O", 0.7826, 0.1768, 0.8694], ["O", 0.9425, 0.538, 0.6282], ["O", 0.3313, 0.3701, 0.6159], ["Sc", 0.631, 0.642, 0.7028], ["Sc", 0.8655, 0.9375, 0.611], ["O", 0.1405, 0.5079, 0.453], ["Sc", 0.2654, 0.9399, 0.6798], ["O", 0.5768, 0.2837, 0.7337], ["O", 0.648, 0.2304, 0.5153], ["O", 0.0531, 0.0582, 0.6692], ["O", 0.7389, 0.9144, 0.8686], ["O", 0.6898, 0.8845, 0.5618], ["O", 0.3158, 0.6948, 0.5318], ["O", 0.4564, 0.9499, 0.2955], ["Sc", 0.7637, 0.4162, 0.563], ["O", 0.5413, 0.5828, 0.5378], ["Sc", 0.031, 0.6103, 0.4099], ["O", 0.1114, 0.555, 0.329], ["O", 0.7352, 0.2617, 0.6336], ["Sc", 0.6503, 0.9924, 0.3209], ["O", 0.0931, 0.33, 0.2818], ["Sc", 0.063, 0.8664, 0.5189], ["O", 0.9949, 0.9563, 0.3063], ["O", 0.939, 0.1141, 0.7922], ["Sc", 0.3676, 0.2937, 0.4124], ["O", 0.9596, 0.2602, 0.3872], ["O", 0.4878, 0.6771, 0.6596], ["O", 0.1369, 0.0059, 0.8383], ["O", 0.7975, 0.9743, 0.3768], ["O", 0.5356, 0.3395, 0.3601], ["O", 0.3079, 0.1127, 0.2928], ["O", 0.4065, 0.2496, 0.8535], ["Sc", 0.4335, 0.1196, 0.5245], ["O", 0.6346, 0.1122, 0.3852], ["Si", 0.7245, 0.413, 0.7587], ["Sc", 0.7925, 0.2497, 0.4414], ["O", 0.8286, 0.8173, 0.6904], ["Si", 0.7114, 0.6506, 0.5153], ["O", 0.3477, 0.5408, 0.8772], ["Sc", 0.67, 0.9067, 0.4634], ["O", 0.1318, 0.4631, 0.5955], ["Si", 0.0841, 0.4167, 0.5184], ["Sc", 0.1506, 0.6765, 0.5847], ["Sc", 0.7145, 0.1034, 0.572], ["O", 0.6106, 0.7382, 0.7771], ["O", 0.9163, 0.6829, 0.3633], ["O", 0.7171, 0.4257, 0.8345], ["Sc", 0.9801, 0.1315, 0.312], ["Sc", 0.851, 0.8215, 0.3707], ["Sc", 0.2749, 0.76, 0.3034], ["O", 0.0264, 0.0326, 0.5458], ["O", 0.0284, 0.9362, 0.4319], ["O", 0.8707, 0.7939, 0.8217], ["Sc", 0.483, 0.1376, 0.3412], ["O", 0.4207, 0.9718, 0.7398], ["Sc", 0.9955, 0.9573, 0.7502], ["Sc", 0.062, 0.7873, 0.8354], ["O", 0.1, 0.3354, 0.7122], ["Si", 0.4642, 0.4208, 0.5643], ["O", 0.4456, 0.4567, 0.7362], ["Sc", 0.9298, 0.7018, 0.6657], ["O", 0.1187, 0.2898, 0.5111], ["O", 0.0722, 0.8165, 0.7388], ["O", 0.6721, 0.0125, 0.7669], ["O", 0.1519, 0.8307, 0.269], ["O", 0.8419, 0.3606, 0.7497], ["O", 0.8199, 0.0996, 0.4879], ["Si", 0.2651, 0.1536, 0.8136], ["Si", 0.4962, 0.643, 0.3602], ["Sc", 0.3413, 0.8259, 0.4643], ["O", 0.7247, 0.5195, 0.489], ["O", 0.5252, 0.9559, 0.5092], ["Sc", 0.1071, 0.2098, 0.6048], ["Si", 0.7137, 0.7632, 0.8395], ["Sc", 0.4795, 0.803, 0.5882], ["O", 0.1634, 0.2105, 0.3859], ["O", 0.0584, 0.385, 0.832], ["Sc", 0.4259, 0.2767, 0.6803], ["O", 0.3098, 0.7803, 0.6497], ["O", 0.0991, 0.8273, 0.614], ["Sc", 0.612, 0.1227, 0.7093], ["Sc", 0.8735, 0.3878, 0.8544], ["Sc", 0.9211, 0.3599, 0.3023], ["O", 0.5827, 0.4162, 0.6098], ["O", 0.2107, 0.2714, 0.8102], ["O", 0.0471, 0.6791, 0.5008], ["O", 0.2985, 0.6288, 0.7565], ["O", 0.0185, 0.5926, 0.8555], ["O", 0.3547, 0.0996, 0.4146], ["O", 0.2601, 0.8077, 0.8541], ["Sc", 0.1688, 0.4122, 0.3699], ["Sc", 0.3048, 0.5087, 0.6875], ["O", 0.8276, 0.7277, 0.5732], ["O", 0.2691, 0.9316, 0.5151], ["Sc", 0.4706, 0.8235, 0.7292], ["O", 0.9172, 0.3708, 0.5228], ["O", 0.5036, 0.779, 0.3973], ["H", 0.7403, 0.4314, 0.2328], ["H", 0.0514, 0.7666, 0.2687], ["H", 0.2771, 0.0719, 0.2511], ["H", 0.4, 0.5916, 0.2589], ["H", 0.3486, 0.8987, 0.856], ["H", 0.4748, 0.1383, 0.8705], ["H", 0.5928, 0.1004, 0.8776], ["H", 0.4238, 0.6123, 0.9026]]}, "definitions": "The barrier for holes is the channel's valence edge less the insulator's, and that for electrons is the insulator's conduction edge less the channel's. By our own rule, the glass's valence edge passes over one filled level for every 20 anions, which in oxides usually puts it 0.2 to 0.7 eV under the highest, and with nitrogen can put it further. Its conduction edge passes over up to as many empty levels that are spread over fewer than ten atoms.", "run_times": ["r²SCAN and HSE06 on the channel in our DFT code, 2 runs (3 to 12 atoms): 22 to 28 s each on 16 vCPUs (AMD EPYC, Intel Xeon).", "melt, quench and vibrations of the glass with PET-MAD, 6 runs (104 atoms): 2,207 to 3,698 s each on 4 vCPUs (AMD EPYC).", "r²SCAN relaxation of the glass in our DFT code, 6 runs (104 atoms): 106 to 353 s each on 16 vCPUs (AMD EPYC, Intel Xeon).", "levels of the glass in our DFT code, once with HSE06 and twice with dielectric-dependent PBE0, 6 runs (104 atoms): 241 to 476 s each on 16 vCPUs (AMD EPYC, Intel Xeon).", "melt and quench of the film with PET-MAD, 16 runs (129 atoms): 1,829 to 2,538 s each on 4 vCPUs (AMD EPYC).", "relaxation of the sheet on the film with PET-MAD and D3, 16 runs (165 atoms): 393 to 1,036 s each on 4 vCPUs (AMD EPYC).", "r²SCAN+rVV10 relaxation of the stack in our DFT code, 16 runs (165 atoms): 64 to 180 s each on 16 vCPUs (AMD EPYC, Intel Xeon)."]}